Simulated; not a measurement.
{"formula": "SnWO4", "space_group": "P2_13", "property": "infrared spectrum", "method": {"name": "r²SCAN, from the harmonic vibrations at Γ and the Born charges", "program": "dft", "known_error": "In our tests of r²SCAN on 200 measured infrared and Raman lines of 41 crystals, half of the frequencies were within 1.6% and nine in ten within 7%, soft ones worst, but no intensity was compared with a measurement."}, "notes": ["By symmetry, the optical modes are 6A + 6E, seen in Raman spectra alone; and 17T, seen in both Raman and infrared spectra.", "Only a few kinds of bond are examined in naming a mode's motion, so it may also stretch others.", "The lines are at their harmonic, transverse frequencies. Stability away from Γ wasn't calculated. Intensities are areas, averaged over directions and for a mole of the formula as it's written. A relative one has the largest as 100, and is null where symmetry forbids the line. Only the main shares of the kinetic energy are given.", "The values leave out spin–orbit coupling.", "The remaining notes are on the crystal's structure and ground state.", "A real form can lie above another if it is made at high pressure or temperature. DFT can also misrank two forms, as r²SCAN puts rutile above anatase, and hcp Co above bcc.", "In a wide-gap oxide of Ti, V, Nb, Ta, Mo or W, the gap in r²SCAN is typically 0 to 15% below the measured edge of absorption, by our tests.", "With spin–orbit coupling a gap in r²SCAN is usually too narrow, so it needn't be nearer the real one than the gap without."], "caution": "Some of these results are doubtful; see the notes after them.", "values": {"infrared_active_lines": 17, "strongest_line_cm-1": 861, "its_intensity_km_per_mol": 1478, "total_intensity_km_per_mol": 5124, "highest_polar_longitudinal_frequency_cm-1": 972, "lines": [{"frequency_cm-1": 49, "symmetry": "T", "relative_intensity": 0, "raman_active": true, "kinetic_energy": "O 48%, W 31%, Sn 21%"}, {"frequency_cm-1": 51, "symmetry": "T", "relative_intensity": 3, "raman_active": true, "kinetic_energy": "O 68%, W 17%", "motion": "turns WO₄ groups"}, {"frequency_cm-1": 56, "symmetry": "E", "relative_intensity": null, "raman_active": true, "kinetic_energy": "Sn 43%, W 42%, O 16%"}, {"frequency_cm-1": 59, "symmetry": "A", "relative_intensity": null, "raman_active": true, "kinetic_energy": "W 69%, O 22%", "motion": "shifts WO₄ groups"}, {"frequency_cm-1": 62, "symmetry": "T", "relative_intensity": 2, "raman_active": true, "kinetic_energy": "W 45%, O 37%, Sn 18%"}, {"frequency_cm-1": 86, "symmetry": "T", "relative_intensity": 5, "raman_active": true, "kinetic_energy": "Sn 55%, W 27%, O 17%"}, {"frequency_cm-1": 116, "symmetry": "E", "relative_intensity": null, "raman_active": true, "kinetic_energy": "Sn 54%, W 26%, O 20%"}, {"frequency_cm-1": 130, "symmetry": "T", "relative_intensity": 10, "raman_active": true, "kinetic_energy": "Sn 37%, O 33%, W 31%"}, {"frequency_cm-1": 149, "symmetry": "T", "relative_intensity": 2, "raman_active": true, "kinetic_energy": "O 45%, Sn 45%"}, {"frequency_cm-1": 153, "symmetry": "A", "relative_intensity": null, "raman_active": true, "kinetic_energy": "Sn 90%"}, {"frequency_cm-1": 165, "symmetry": "T", "relative_intensity": 15, "raman_active": true, "kinetic_energy": "Sn 58%, O 29%"}, {"frequency_cm-1": 168, "symmetry": "E", "relative_intensity": null, "raman_active": true, "kinetic_energy": "O 92%", "motion": "turns WO₄ groups"}, {"frequency_cm-1": 186, "symmetry": "T", "relative_intensity": 5, "raman_active": true, "kinetic_energy": "O 85%", "motion": "turns WO₄ groups"}, {"frequency_cm-1": 222, "symmetry": "A", "relative_intensity": null, "raman_active": true, "kinetic_energy": "O 94%", "motion": "turns WO₄ groups"}, {"frequency_cm-1": 265, "symmetry": "A", "relative_intensity": null, "raman_active": true, "kinetic_energy": "O 91%", "motion": "bends WO₄ groups"}, {"frequency_cm-1": 269, "symmetry": "T", "relative_intensity": 8, "raman_active": true, "kinetic_energy": "O 90%", "motion": "bends WO₄ groups"}, {"frequency_cm-1": 274, "symmetry": "E", "relative_intensity": null, "raman_active": true, "kinetic_energy": "O 93%", "motion": "bends WO₄ groups"}, {"frequency_cm-1": 311, "symmetry": "T", "relative_intensity": 0, "raman_active": true, "kinetic_energy": "O 91%", "motion": "bends WO₄ groups"}, {"frequency_cm-1": 317, "symmetry": "E", "relative_intensity": null, "raman_active": true, "kinetic_energy": "O 91%", "motion": "bends WO₄ groups"}, {"frequency_cm-1": 323, "symmetry": "T", "relative_intensity": 0, "raman_active": true, "kinetic_energy": "O 97%", "motion": "bends WO₄ groups"}, {"frequency_cm-1": 336, "symmetry": "T", "relative_intensity": 5, "raman_active": true, "kinetic_energy": "O 85%", "motion": "bends WO₄ groups"}, {"frequency_cm-1": 336, "symmetry": "T", "relative_intensity": 2, "raman_active": true, "kinetic_energy": "O 92%", "motion": "bends WO₄ groups"}, {"frequency_cm-1": 797, "symmetry": "E", "relative_intensity": null, "raman_active": true, "kinetic_energy": "O 88%", "motion": "stretches W–O antisymmetrically"}, {"frequency_cm-1": 802, "symmetry": "T", "relative_intensity": 91, "raman_active": true, "kinetic_energy": "O 88%", "motion": "stretches W–O antisymmetrically"}, {"frequency_cm-1": 818, "symmetry": "A", "relative_intensity": null, "raman_active": true, "kinetic_energy": "O 88%", "motion": "stretches W–O antisymmetrically"}, {"frequency_cm-1": 819, "symmetry": "T", "relative_intensity": 96, "raman_active": true, "kinetic_energy": "O 88%", "motion": "stretches W–O antisymmetrically"}, {"frequency_cm-1": 861, "symmetry": "T", "relative_intensity": 100, "raman_active": true, "kinetic_energy": "O 90%", "motion": "stretches W–O antisymmetrically"}, {"frequency_cm-1": 969, "symmetry": "T", "relative_intensity": 3, "raman_active": true, "kinetic_energy": "O 100%", "motion": "stretches W–O symmetrically"}, {"frequency_cm-1": 972, "symmetry": "A", "relative_intensity": null, "raman_active": true, "kinetic_energy": "O 100%", "motion": "stretches W–O symmetrically"}]}, "structure": {"cell": {"a": 7.361}, "sites": [["Sn", "4a", 0.3374, 0.3374, 0.3374], ["W", "4a", 0.6637, 0.6637, 0.6637], ["O", "4a", 0.8017, 0.8017, 0.8017], ["O", "12b", 0.0495, 0.3648, 0.2754]], "relaxed_in": "r²SCAN", "starting_structure": "a calculated one from the Open Quantum Materials Database"}, "ground_state": {"method": "r²SCAN", "program": "dft", "energy_above_hull_meV_per_atom": 28, "magnetic_order": "none"}, "notes_on_the_results": {"notes": ["The second strongest line, at 819 cm⁻¹, is 96% as strong as the strongest, so a small error could make them change places.", "The Born charges, as means over directions and each element's atoms, are 3.72 for Sn, 4.01 for W and −1.93 for O. A line's dipole needn't follow from the mean Born charges, since their principal values run from −4.36 to −0.69 for O. A flat surface's strongest phonon polariton, at which the permittivity is −1, lies at 919 cm⁻¹.", "The remaining notes are on the crystal's structure and ground state.", "Another structure of this formula, a measured one (COD 9007595) in space group Pnna, lies 26 meV per atom below the crystal."]}, "run_times": {"this_property": ["r²SCAN DFPT Γ-point phonons, permittivity and Born charges with their ground state (24 atoms, 3×3×3 k-mesh, further k-points of its own for the field's response): 54 s on 16 vCPUs (AMD EPYC)."]}}